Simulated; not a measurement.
{"formula": "CuI", "space_group": "F-43m", "property": "the elastic constants, and the bulk, shear and Young's moduli, in a hybrid", "method": {"name": "small strains in a hybrid, starting from the crystal as relaxed in PBE0", "program": "dft", "run_in": "PBE0", "as_run": ["The DFT code strained the relaxed crystal in PBE0. Its stresses are corrected for a coarse k-mesh by runs of r²SCAN."], "in_general": "The crystal is strained slightly along each independent direction, in the hybrid that relaxed it and its own magnetic order. Each cell's atoms are relaxed on a coarse k-mesh, and r²SCAN's change of stress on a fine one corrects for that, except in a magnetic or correlated insulator, or where a strain nearly closes r²SCAN's gap. The moduli are Hill's means at 0 K. The DFT code relaxes the crystal and each strained cell's atoms, and gives the stresses. Our own scripts combine them and fit the constants."}, "notes": ["The DFT code strained the relaxed crystal in PBE0. Its stresses are corrected for a coarse k-mesh by runs of r²SCAN."], "structure": {"cell": {"a": 6.09}, "sites": [["Cu", "4a", 0, 0, 0], ["I", "4c", 0.25, 0.25, 0.25]], "relaxed_in": "PBE0", "starting_structure": "a measured one from the Crystallography Open Database"}, "values": {"bulk_modulus_in_GPa": 37, "shear_modulus_in_GPa": 15, "Young's_modulus_in_GPa": 39}, "notes_on_the_results": {"notes": ["Elastic constants in GPa (atoms relaxed under strains of about 1%): C₁₁ = 48.6, C₁₂ = 31.6, C₄₄ = 20.9.", "A polycrystal, by Hill's mean: bulk modulus 37.2 GPa, shear modulus 14.6 GPa, Young's modulus 38.7 GPa, Poisson's ratio 0.33.", "Held at the hybrid's lattice and not its own, and with its atoms relaxed, r²SCAN gives a bulk modulus of 36.8 GPa and a shear modulus of 15.7 GPa."]}, "run_times": {"this_calculation": ["r²SCAN relaxation in a fixed cell for the elastic constants, 3 runs (2 atoms, 7×7×7 k-mesh): from 4 s (1 step) to 18 s (3 steps) on 4 vCPUs (AMD EPYC), summing to 40 s.", "PBE0 relaxation in a fixed cell for the elastic constants, 2 runs (2 atoms, 5×5×5 k-mesh): 16 s (1 step) and 16 s (2 steps) on 16 vCPUs.", "r²SCAN single point for the elastic constants, 4 runs (2 atoms): from 2 s (5×5×5 k-mesh) to 3 s (7×7×7 k-mesh) on 4 vCPUs (AMD EPYC), summing to 10 s.", "Together these used 12 vCPU-minutes."]}}